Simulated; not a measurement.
{"formula": "ZnCo4O8", "space_group": "C2/m", "property": "relaxed structure and formation energy", "method": {"name": "r²SCAN+U (U = 2.3 eV on Co)", "program": "dft", "known_error": "On oxides and halides with a U in our tests, it missed measured formation enthalpies by 0.03 eV per atom and volumes by 1% on average. Its competing phases and elements may have used any of our builds. Put on one zero, their energies agreed within 0.13 meV per atom in nine of ten, but about one magnetic run in fifty ended in another state."}, "notes": ["A learned potential took the relaxation's first steps, and DFT finished it. No distortion of lower symmetry was looked for, except any that an order of spins or orbitals brings, so the crystal may be unstable against one.", "The hull is built from a list of measured and predicted phases of these elements, in the same method. Most of those were relaxed by a learned potential and then loosely by DFT, which in a few left the potential's cell as it was.", "The energies of the metals with a U, and of O₂, F₂ and Cl₂, each have a shift that is fitted to measured formation enthalpies.", "A label such as Co1 counts that element's sites, in the structure's order.", "The formation energy is relative to hcp Zn, Co's fitted energy and O₂'s fitted energy.", "In our tests on oxides, the gap in r²SCAN with a U missed measured ones by 0.5 eV on average, and was about as often too wide as too narrow.", "r²SCAN+U can choose the wrong magnetic order, or give one to a crystal that really has none.", "With a U, an order of the d orbitals can distort a crystal far more than it really does."], "caution": "Some of these results are doubtful; see the notes after them.", "structure": {"cell": {"a": 9.703, "b": 5.598, "c": 5.787, "beta": 122.82}, "sites": [["Zn", "2a", 0, 0, 0], ["Co", "2c", 0, 0, 0.5], ["Co", "2d", 0, 0.5, 0.5], ["Co", "4f", 0.25, 0.25, 0.5], ["O", "4i", 0.2317, 0, 0.6914], ["O", "4i", 0.2634, 0, 0.2953], ["O", "8j", 0.0216, 0.2446, 0.2958]], "relaxed_in": "r²SCAN+U (U = 2.3 eV on Co)", "before_relaxation": {"source": "a calculated one from the Alexandria database", "space_group": "R-3m", "cell": {"a": 5.678, "c": 14.883}, "sites": [["Zn", "3a", 0, 0, 0], ["Co", "3b", 0, 0, 0.5], ["Co", "9d", 0.5, 0, 0.5], ["O", "6c", 0, 0, 0.2268], ["O", "18h", 0.1598, 0.8402, 0.0985]]}}, "values": {"formation_energy_eV_per_atom": -1.092, "energy_above_hull_meV_per_atom": 152, "band_gap_eV": 1.38, "gap_is_direct": false, "least_direct_gap_eV": 1.43, "density_g_per_cm3": 5.39, "volume_Å3_per_atom": 10.16, "magnetic_order": "antiferromagnetic", "kind_of_order_is_decided_in_this_method": true, "net_moment_μB_per_formula_unit": 0.0, "dimensions_of_bonding": 3, "is_polar": false, "nearest_neighbours_Å": {"Co–O": 1.85, "Zn–O": 2.11}, "neighbours": {"Zn": "6 O (4 at 2.11 and 2 at 2.17 Å) [ZnO₆ octahedron, angles 79 to 101°]", "Co1": "6 O at 1.89 Å [CoO₆ octahedron, angles 82 to 98°]", "Co2": "6 O (2 at 1.93 and 4 at 1.94 Å) [CoO₆ octahedron, angles 84 to 96°]", "Co3": "6 O (2 at 1.85, 2 at 1.86 and 2 at 1.88 Å) [CoO₆ octahedron, angles 83 to 97°]", "O1": "3 Co (2 at 1.85 and 1 at 1.89 Å)", "O2 and O3": "3 Co at 1.86 to 1.94 Å and 1 Zn at 2.11 to 2.17 Å"}, "shortest_distances_of_other_pairs_Å": {"Co–Co": 2.8, "Zn–Co": 2.89}, "lowest_mixture_of_other_formulas": [{"formula": "ZnCo5O8", "space_group": "F-43m", "share_of_atoms": 0.718, "formation_energy_eV_per_atom": -1.374, "structure_is_by_analogy": true}, {"formula": "ZnCo2O4", "space_group": "Fd-3m", "share_of_atoms": 0.179, "formation_energy_eV_per_atom": -1.439, "structure_is_from": "the Materials Project"}, {"formula": "O2", "share_of_atoms": 0.103}], "energy_above_that_mixture_meV_per_atom": 152}, "notes_on_the_results": {"notes": ["The crystal's relaxation began in space group R-3m with 13 atoms in the primitive cell, and didn't keep that symmetry.", "Through its 6 O, Zn shares edges with 6 Co, and corners with 6 Co. Through their 6 O, Co1 and Co3 each share edges with 2 Zn and 6 Co. Through its 6 O, Co2 shares edges with 6 Co, and corners with 6 Zn.", "Learned potentials relaxed some other structures of this formula and put them higher, and DFT didn't calculate them, so one may still be lower.", "Occupations of the d shells' natural orbitals, out of 1 for each spin, with U = 2.3 eV on Co: Co2, 0.99 × 3, 0.32, 0.31 in both spins; Co3, majority 1.00 × 2, 0.99, 0.56, 0.54 and minority 0.99 × 2, 0.46, 0.39, 0.18; Co1, 0.99 × 2, 0.98, 0.35, 0.33 in both spins.", "The electrons with a U may settle in several states, and this is the lowest that a search found in this cell. The orbitals with a U have less symmetry than the starting structure, and the atoms were free to follow.", "The band gap is indirect, from the zone-boundary point k = (1, 0, 0) to Γ. The least direct gap lies at the zone-boundary point k = (1, 0, 0). Here k is in the reciprocal axes of the conventional cell."]}, "run_times": {"relaxation_and_ground_state": ["The learned potential PET-OMat, first guess at the structure, which DFT may not use (13 atoms): 10 s on 4 vCPUs (AMD EPYC).", "r²SCAN+U single point, 16 runs (13 atoms): from 8 s (4×4×4 k-mesh, light settings) to 84 s (4×4×4 k-mesh, spin-polarised) on 4 vCPUs (AMD EPYC), summing to 6.6 min.", "r²SCAN+U single point, 14 runs (spin-polarised): from 12 s (26 atoms, 32 k-points, light settings) to 1.7 min (13 atoms, 7×7×7 k-mesh) on 16 vCPUs (AMD EPYC), summing to 8.0 min.", "r²SCAN+U search for the lowest filling of the orbitals, 4 runs (13 atoms, spin-polarised, light settings): from 27 s to 12 min (both of those: 3×3×3 k-mesh) on 4 vCPUs (AMD EPYC), summing to 24 min.", "r²SCAN+U relaxation, 6 runs (13 atoms, spin-polarised): from 14 s (4×4×4 k-mesh, 6 steps) to 2.2 min (5×5×5 k-mesh, 30 steps) on 16 vCPUs (AMD EPYC), summing to 5.4 min.", "r²SCAN+U single point, 2 runs (13 atoms, 4×4×4 k-mesh, spin-polarised): 74 to 80 s each on 4 vCPUs (AMD EPYC).", "r²SCAN+U single point with band energies, 2 runs (13 atoms, 7×7×7 k-mesh, spin-polarised): 1.7 min (bands at 259 k-points) and 1.7 min (bands at 14 k-points) on 16 vCPUs (AMD EPYC).", "Together these used 6.7 vCPU-hours."]}}